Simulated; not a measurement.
{"material": "amorphous La₀.₆Dy₀.₄O₁.₅ on 4H-SiC", "family": "amorphous insulators on GaN and silicon carbide", "design": {"channel": "4H-SiC", "host": "La", "guest": "Dy", "share": 0.4, "nitrogen": 0}, "what": "band alignment of amorphous La₀.₆Dy₀.₄O₁.₅ on 4H-SiC(0001)", "method": "The line-up is the mean of 10 stacks in r²SCAN, and the insulator's edges are the median of 6 vibrating cells in dielectric-dependent PBE0. All were quenched with the learned potential PET-MAD. The channel's edges are HSE06's, with spin–orbit coupling. The code is our DFT code, but for the channel's lattice and spin–orbit shift and the permittivity, which are VASP's. The interfaces are abrupt, with no interlayer. A stack has a gap if r²SCAN gives it over 0.3 eV at its one k-point. The others are averaged in, and the barriers are unsound if they are the majority. The optical permittivity is from r²SCAN in VASP.", "check_against_measurements": {"summary": "Barriers for holes were compared with 18 photoemission values from three groups, mostly of simple oxides on GaN. A change of insulator within one group's values was 0.63 eV off, against 1.03 eV for predicting no change, but among the metal oxides alone it was hardly better than predicting no change. Barriers for electrons failed the same check (1.6 eV off, no better than no change), and oxynitrides, the interface's own dipole and the other properties are unchecked.", "properties": {"barrier for holes": {"bar": "missed, with an error in a change of 0.63 eV, where 0.5 was allowed and predicting no change gives 1.03", "least_change_taken_as_resolved": "0.65 eV"}}, "failed": {"barrier for electrons": "an error in a change of 1.63 eV, against a bar of 0.50 and 1.60 for predicting no change"}}, "known_limit": "Against 12 measured cases on GaN and SiC, ten of this method's conduction edges were within about 0.8 eV, as often high as low. MgO's was about 3 eV too low, and that of an oxide of Al and Ti 1.5 eV too high. So a change in the barrier for electrons between insulators was no better than predicting none. Where our DFT code holds a lanthanide's 4f shell in the core, it uses pslibrary's PAW files with an added f projector. That projector was set by agreement with VASP, so a repeat in VASP isn't wholly independent.", "caveats": ["The learned potential treated Dy as Y. DFT has Dy with its 4f shell in the core, so the edges leave out any 4f levels.", "By our own rule, a cell is partly crystallised if its cations' strongest Bragg peak is over half a perfect crystal's. Glassy ones have 0.15 to 0.4 of it, and some lie between.", "The hybrid's gaps of these glasses can miss those of real films by about 2 eV either way. Silica's is 9.9 eV against a measured 8.9 (Afanas'ev and Stesmans, 2000), and MgO's barriers on GaN are 2.3 eV for holes and 0.1 for electrons, against a measured 1.2 and 2.8 (Supardan and colleagues, 2019)."], "caution": "Some of these results are doubtful; see the notes after them.", "percent_of_stacks_with_a_gap": 100.0, "channel_gap_ev": 3.137, "values": {"electron_barrier_ev": 0.154, "hole_barrier_ev": 1.979, "insulator_gap_ev": 5.27, "density_g_cm3": 6.811, "optical_permittivity": 4.067}, "standard_errors_of_sampling": {"electron_barrier_ev": 0.177, "hole_barrier_ev": 0.17, "insulator_gap_ev": 0.056, "density_g_cm3": 0.049, "optical_permittivity": 0.021}, "partly_crystallised_but_counted_with_the_rest": {"stacks": "5 of 10", "cells_of_the_glass": "0 of 6"}, "definitions": "The barrier for holes is the channel's valence edge less the insulator's, and that for electrons is the insulator's conduction edge less the channel's. By our own rule, the glass's valence edge passes over one filled level for every 20 anions, which in oxides usually puts it 0.2 to 0.7 eV under the highest, and with nitrogen can put it further. Its conduction edge passes over up to as many empty levels that are spread over fewer than ten atoms.", "notes_on_the_results": {"caveats": ["Half or more of this design's stacks partly crystallised, so its mean barriers aren't those of a wholly amorphous insulator."]}, "run_times": ["r²SCAN and HSE06 on the channel's crystal in our DFT code (8 atoms): 8 s on 16 vCPUs (Intel Xeon).", "melt, quench and vibrations of the glass with PET-MAD, 6 runs (95 atoms): 2,248 to 2,286 s each on 4 vCPUs (AMD EPYC).", "r²SCAN relaxation of the glass in our DFT code, 6 runs (95 atoms): 242 to 998 s each on 16 vCPUs (AMD EPYC, Intel Xeon).", "levels of the glass in our DFT code, once with HSE06 and twice with dielectric-dependent PBE0, 6 runs (95 atoms): 350 to 431 s each on 16 vCPUs (AMD EPYC, Intel Xeon).", "melt and quench of the insulator on the channel with PET-MAD, 10 runs (265 atoms): 648 to 1,940 s each on 16 vCPUs (AMD EPYC, Intel Xeon).", "r²SCAN relaxation of the stack in our DFT code, 10 runs (361 atoms): 210 to 653 s each on 16 vCPUs (AMD EPYC, Intel Xeon)."]}